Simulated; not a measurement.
{"formula": "BiSc(BO3)2", "space_group": "R-3", "property": "point defect", "of": {"defect": "O vacancy"}, "method": {"name": "HSE06 supercell at one k-point, with the atoms held where r²SCAN left them after a search in PBEsol, and corrected for its size", "program": "VASP 6.6.1, with our DFT code for the band gap and the permittivities, and pydefect 0.10.1 for the correction", "known_error": "Seven anion vacancies' levels were 0.5 eV from measured ones on average."}, "notes": ["Charges from +2 to −4 were calculated, in a supercell of 80 atoms whose images lie 9.9 Å apart. There, at one mean-value k-point, away from Γ, VASP relaxed 15 defect structures with PBEsol, and then, with r²SCAN, the best at each charge that the defect held. A relaxation stops, often at its first step in the second functional, once it is predicted to gain under 4 meV more in the first or 8 meV in the second, and that gain is counted. One that runs out of steps may have up to 50 meV left. The size correction (after Kumagai and Oba) uses a static permittivity of 19 to 22 by axis.", "A charge more negative than −2 would be unusual for this defect, and isn't counted.", "Only the nearest neighbours are listed, so longer bonds may be left out.", "In such a compound of Bi, HSE06's gap may be too wide as well as too narrow, and the levels' depths err with it.", "The remaining notes are on the crystal's structure and ground state.", "With spin–orbit coupling a gap in r²SCAN is usually too narrow, so it needn't be nearer the real one than the gap without."], "caution": "Some of these results are doubtful; see the notes after them.", "structure": {"cell": {"a": 4.949, "c": 16.133}, "sites": [["Bi", "3a", 0, 0, 0], ["Sc", "3b", 0, 0, 0.5], ["B", "6c", 0, 0, 0.2438], ["O", "18f", 0.0341, 0.2937, 0.2448]], "relaxed_in": "r²SCAN", "starting_structure": "a calculated one, made by putting other elements into a structure from the Materials Project or the Crystallography Open Database and relaxing it with the learned potential PET-OMat"}, "values": {"host_band_gap_eV": 5.13, "stable_charges": [2, 0], "further_charges_may_be_stable": true, "transition_levels": [{"charges": "+2/0", "above_valence_band_eV": 3.34, "below_conduction_band_eV": 1.78}]}, "ground_state": {"method": "r²SCAN", "program": "our DFT code", "energy_above_hull_meV_per_atom": 0, "magnetic_order": "none"}, "notes_on_the_results": {"notes": ["VASP then ran HSE06 on seven of the defect's structures and on the perfect cell, with the atoms held. Those are the states that were stable in r²SCAN or might become so, and the hybrid hasn't tested any other charge. The valence-band top is the perfect cell's highest level, moved by r²SCAN's step from its k-point to the true top, and the gap of 5.1 eV is HSE06's by our DFT code. These values leave out spin–orbit coupling, which narrows the ground state's gap by 0.79 eV.", "The study in r²SCAN has these doubts. At a charge of −2, but for the move of the conduction-band bottom to HSE06's, electrons are bound hardly more deeply than in the perfect crystal, if at all, and may lie on the host. So that charge isn't counted. At a charge of −4, but for the move of the conduction-band bottom to HSE06's, electrons are bound hardly more deeply than in the perfect crystal, if at all, and may lie on the host. So that charge isn't counted. Whether a charge more negative than 0 is stable isn't known, since that turns on an energy that this method can't give. The hybrid ran only on its structures, so a level beside a charge of −2 and −4 isn't settled here either.", "As the Fermi level rises through the gap, the defect's charge seems to go from +2 to 0, then −4. (+2/0) lies 3.34 eV above the valence-band top and 1.78 eV below the conduction-band bottom. It takes more than one electron at once (negative U), and there the charge +1 lies 0.19 eV higher. (0/−4) isn't settled, and came out 4.05 eV above the valence-band top and 1.08 eV below the conduction-band bottom. It takes more than one electron at once (negative U), and there the charge −1 lies 0.07 eV higher, −2 lies 0.01 eV higher and −3 lies 0.22 eV higher.", "Counting from the valence-band top, the study from r²SCAN's energies, in the same gap, has (+2/0) at 3.23 eV; (0/−2) at 4.02 eV; (−2/−4) at 4.14 eV. Not all of that study's levels are settled.", "At a charge of +2, one B atom nearby moves 1.1 Å away from the site, and then has 3 O at 1.34 to 1.47 Å. At a charge of 0, its nearest B (at first 1.38 Å away) moves about 0.1 Å inwards. At a charge of −4, one Bi atom nearby moves 1.3 Å towards the site, and then has 1 B at 2.27 Å, 1 Sc at 2.95 Å and 1 Bi at 3.03 Å, while one other Bi atom moves 0.8 Å towards the site.", "At a charge of −4 the defect has more electrons than its kind usually holds. The extra electrons may be trapped on the host's atoms beside it, and no run shows whether they would be lower if trapped far away.", "The remaining notes are on the crystal's structure and ground state.", "Without spin–orbit coupling, a wide gap in r²SCAN of an oxide of Bi is typically within about 10% of the measured edge of absorption."]}, "run_times": {"this_property": ["Our DFT code, r²SCAN single point (10 atoms, 98 k-points): 6 s on 4 vCPUs (AMD EPYC).", "Our DFT code, HSE06 single point with band energies (10 atoms, 4×4×4 k-mesh, bands at 2 k-points): 20 s on 16 vCPUs (AMD EPYC).", "Our DFT code, r²SCAN single point with band energies (10 atoms, 196 k-points, bands at 4 k-points): 7 s on 4 vCPUs (AMD EPYC).", "Our DFT code, r²SCAN DFPT Γ-point phonons, permittivity and Born charges with their ground state (10 atoms, 98 k-points, further k-points of its own for the field's response): 19 s on 16 vCPUs (AMD EPYC).", "pydefect, finite-size charge corrections, 25 runs: 2 to 3 s each on 4 vCPUs, summing to 62 s.", "Its runs, timed or not, include those on the perfect crystal, and the semilocal search for the defect's structures."]}}